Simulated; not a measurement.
{"formula": "Ce5Nb2O12", "space_group": "C2/m", "property": "altermagnetism and spin splitting", "method": {"name": "r²SCAN+U (U = 1 eV on Ce)", "program": "dft", "known_error": "Its classing of a given order agreed with a second analysis for all 137 antiferromagnets in our tests, so it is as sure as the calculated order and structure."}, "notes": ["These values belong to the calculated collinear order, which may well not be the real one, and another order would have others.", "The remaining notes are on the crystal's structure and ground state.", "In our tests on UO₂, CeO₂ and CeF₃, the gap in r²SCAN+U was about 1 to 3 eV too narrow (against the measured gaps in Chen and Kaltsoyannis, J. Phys. Chem. C 126, 11426, 2022; Lukens et al., Chemical Science, 2023; and Itoh et al., Journal of Luminescence, 2009).", "r²SCAN+U can choose the wrong magnetic order, or give one to a crystal that really has none."], "caution": "The crystal's structure or ground state is in some doubt; see the notes after the results.", "structure": {"cell": {"a": 12.819, "b": 6.078, "c": 7.768, "beta": 107.63}, "sites": [["Ce", "2a", 0, 0, 0], ["Ce", "4i", 0.3086, 0, 0.1403], ["Ce", "4i", 0.3101, 0, 0.671], ["Nb", "4h", 0, 0.231, 0.5], ["O", "4i", -0.0012, 0, 0.3103], ["O", "4i", 0.4994, 0, 0.6755], ["O", "8j", 0.1559, 0.2507, 0.0773], ["O", "8j", 0.1593, 0.2621, 0.5789]], "relaxed_in": "r²SCAN+U (U = 1 eV on Ce)", "starting_structure": "a calculated one from the Alexandria database"}, "values": {"is_altermagnet": false, "largest_spin_moment_within_a_sphere_μB": 0.97}, "ground_state": {"method": "r²SCAN+U", "program": "dft", "energy_above_hull_meV_per_atom": 14, "magnetic_order": "antiferromagnetic", "kind_of_order_is_decided_in_this_method": false}, "notes_on_the_results": {"notes": ["In the calculated order, spins are parallel out to 3.65 Å, and opposed in all of the Ce2–Ce2 pairs at 3.78 Å and in all of the Ce2–Ce3 pairs at 3.88 Å. An element's sites are numbered as they come in the structure. The real crystal's pattern can be another.", "It isn't an altermagnet, since a translation takes one spin's atoms to the other's, which makes the two spins' bands the same at every k-point. None of the orders that were searched is one.", "The remaining notes are on the crystal's structure and ground state.", "The magnetic order is undecided, since the lowest states are too close to rank with confidence."]}}